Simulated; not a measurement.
{"formula": "MgInGaO4", "space_group": "Imma", "property": "band gap", "method": {"name": "HSE06, without phonons or spin–orbit coupling, but for the values that name the coupling", "program": "dft", "known_error": "In our tests on 31 oxides and halides of Zn, Cd, Ga, In, Ge, Sn or Sb, HSE06's gap was nearly always narrower than the measured one, by 0.55 eV on average."}, "values": {"band_gap_eV": 3.68, "gap_type": "direct", "valence_top_at": "Γ", "conduction_bottom_at": "Γ", "least_direct_gap_eV": 3.68, "band_gap_with_spin_orbit_eV": 3.68}, "structure": {"cell": {"a": 6.024, "b": 6.141, "c": 8.542}, "sites": [["Mg", "4c", 0.25, 0.25, 0.25], ["In", "4a", 0, 0, 0], ["Ga", "4e", 0, 0.25, 0.6297], ["O", "8h", 0, 0.0083, 0.2512], ["O", "8i", 0.2487, 0.25, 0.4946]], "relaxed_in": "r²SCAN", "starting_structure": "a calculated one from the Alexandria database"}, "ground_state": {"method": "r²SCAN", "program": "dft", "energy_above_hull_meV_per_atom": 41, "band_gap_eV": 2.68, "magnetic_order": "none"}, "notes_on_the_results": {"notes": ["Spin–orbit coupling doesn't change the gap in r²SCAN on this structure, and so is taken not to change HSE06's."]}, "run_times": {"this_property": ["HSE06 single point with band energies (14 atoms, 4×4×4 k-mesh, bands at 1 k-point): 14 s on 16 vCPUs (AMD EPYC).", "r²SCAN+SOC single point with band energies (14 atoms, 4×4×4 k-mesh, with a search for the band edges over many further k-points): 7 s on 16 vCPUs (AMD EPYC).", "Together these used 5.6 vCPU-minutes.", "Of these, the runs added for a study of the band edges with spin–orbit coupling (methods run: r²SCAN+SOC) used 1.9 vCPU-minutes.", "A calculation may also rest on runs that weren't added for it."]}}